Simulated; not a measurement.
{"formula": "PtBi2S", "space_group": "R-3m", "property": "Bader charges", "method": {"name": "r²SCAN, with Bader's analysis of the density", "program": "our DFT code", "known_error": "In our tests on over 100 crystals, our DFT code's and VASP's mean charges of an element differed by 0.01 e in the median, and by about 0.3 e at most, in perchlorates, where our DFT code's match a calculation with all the electrons."}, "notes": ["A Bader charge is not an oxidation state: in a salt it's usually smaller, and in an alloy it also counts how the atoms share the space.", "Our own script averages the atoms' charges, and gives any maximum of the density on a bond between two like atoms of a non-metal or metalloid to those atoms.", "Electrons between the atoms, as in an electride, count as an atom's unless the density has a maximum there.", "The values leave out spin–orbit coupling."], "structure": {"cell": {"a": 3.909, "c": 21.789}, "sites": [["Pt", "3a", 0, 0, 0], ["Bi", "6c", 0, 0, 0.256], ["S", "3b", 0, 0, 0.5]], "relaxed_in": "r²SCAN", "starting_structure": "a calculated one from the Alexandria database"}, "values": {"mean_charges_e": {"Pt": -0.96, "Bi": 0.91, "S": -0.86}, "mean_basin_volumes_Å3": {"Pt": 24.8, "Bi": 23.1, "S": 25.1}}, "ground_state": {"method": "r²SCAN", "program": "our DFT code", "energy_above_hull_meV_per_atom": 134, "magnetic_order": "none"}, "run_times": {"this_property": ["Our DFT code, r²SCAN single point with Bader charges (4 atoms, 2,704 k-points): 33 s on 4 vCPUs (Intel Xeon)."]}}